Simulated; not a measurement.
{"formula": "MgCd2Te3", "space_group": "Cc", "property": "point defect", "of": {"defect": "Cd on Te's site", "site": ["Te", "4a", 0.3784, 0.4189, 0.1291]}, "method": {"name": "DD-RSH-CAM supercell at one k-point, with the atoms held where r²SCAN+rVV10 left them after a search in PBEsol, and corrected for its size", "program": "VASP 6.6.1, with our DFT code for the band gap and the permittivities, and pydefect 0.10.1 for the correction", "known_error": "This sort of defect wasn't checked systematically, but donors' levels deeper than 0.1 eV were 0.4 eV from measured ones on average, and anion vacancies' 0.2 eV."}, "notes": ["Charges from +2 to −4 were calculated, in a supercell of 48 atoms whose images lie 12.1 Å apart. There, at one mean-value k-point, away from Γ, VASP relaxed 25 defect structures with PBEsol, and then, with r²SCAN+rVV10, the best at each charge that the defect held. A relaxation stops, often at its first step in the second functional, once it is predicted to gain under 4 meV more in the first or 8 meV in the second, and that gain is counted. One that runs out of steps may have up to 50 meV left. The size correction (after Kumagai and Oba) uses a static permittivity of 9.1 to 9.2 by axis. Of two sites it is on the one that is lowest at a charge of −4, by 0.04 eV in PBEsol. Its other charges were started only there, and on another site its levels may differ.", "Only the nearest neighbours are listed, so longer bonds may be left out.", "The remaining notes are on the crystal's structure and ground state.", "The gap in r²SCAN+rVV10 is typically 20 to 30% too narrow, by our tests.", "With spin–orbit coupling a gap in r²SCAN+rVV10 is usually too narrow, so it needn't be nearer the real one than the gap without."], "caution": "Some of these results are doubtful; see the notes after them.", "values": {"host_band_gap_eV": 2.63, "stable_charges": [2, 0, -2], "further_charges_may_be_stable": true, "transition_levels": [{"charges": "+2/0", "above_valence_band_eV": 1.45, "below_conduction_band_eV": 1.18}, {"charges": "0/-2", "above_valence_band_eV": 2.51, "below_conduction_band_eV": 0.12}]}, "structure": {"cell": {"a": 7.946, "b": 13.766, "c": 7.953, "beta": 109.47}, "sites": [["Mg", "4a", 0, 0.0829, 0], ["Cd", "4a", 0.0007, 0.2493, 0.5018], ["Cd", "4a", 0.0013, 0.4166, 0.0012], ["Te", "4a", 0.3715, 0.0836, 0.1244], ["Te", "4a", 0.3776, 0.2522, 0.6251], ["Te", "4a", 0.3784, 0.4189, 0.1291]], "relaxed_in": "r²SCAN+rVV10", "starting_structure": "a calculated one from the Alexandria database"}, "ground_state": {"method": "r²SCAN+rVV10", "program": "our DFT code", "energy_above_hull_meV_per_atom": 2, "magnetic_order": "none"}, "notes_on_the_results": {"notes": ["VASP then ran DD-RSH-CAM on five of the defect's structures and on the perfect cell, with the atoms held. Those are the states that were stable in r²SCAN or might become so, and the hybrid hasn't tested any other charge. The valence-band top is the perfect cell's highest level, moved by r²SCAN's step from its k-point to the true top, and the gap of 2.6 eV is DD-RSH-CAM's by our DFT code. These values leave out spin–orbit coupling, which narrows the ground state's gap by 0.26 eV. DD-RSH-CAM's share of exact exchange falls from 100% at short range to 16% at long range, which is the inverse of the crystal's electronic permittivity, and is half way between at 0.4 Å.", "As the Fermi level rises through the gap, the defect's charge seems to go from +2 to 0, then −2. (+2/0) lies 1.45 eV above the valence-band top and 1.18 eV below the conduction-band bottom. It takes more than one electron at once, but there the charge +1 lies 0.06 eV higher, so near that a negative U isn't shown. (0/−2) lies 2.51 eV above the valence-band top and 0.12 eV below the conduction-band bottom. It takes more than one electron at once, but there the charge −1 lies 0.03 eV higher, so near that a negative U isn't shown.", "Counting from the valence-band top, the study from r²SCAN+rVV10's energies, in HSE06's gap of 2.1 eV, has (+2/0) at 1.02 eV. That puts (+2/0) 1.13 eV below HSE06's conduction-band bottom.", "At a charge of −2, it has 2 Mg at 2.70 to 2.88 Å and 2 Cd at 2.82 Å, where Te had 2 Mg at 2.78 Å and 2 Cd at 2.83 Å, and lies 1.2 Å off the site, and one Cd atom has moved 1.8 Å towards the defect's site. At a charge of 0, it has 2 Mg at 2.90 to 2.98 Å, 1 Cd at 2.93 Å and 3 Te at 3.01 to 3.42 Å, where Te had 2 Mg at 2.78 Å and 2 Cd at 2.83 Å (of which 1 Cd is now 4.42 Å away), and lies 1.9 Å off the site, and one Cd atom has moved 1.5 Å off its site. At a charge of +2, it has 1 Cd at 3.01 Å, 2 Mg at 3.08 to 3.11 Å and 3 Te at 3.37 Å, where Te had 2 Mg at 2.78 Å and 2 Cd at 2.83 Å (of which 1 Cd is now 5.20 Å away), and lies 1.7 Å off the site.", "At a charge of −4 at least one starting structure didn't settle, or rearranged the whole cell, and is left out. It didn't settle on every site, so a lower one may have been missed. That near the conduction-band bottom, and at so high a charge, (0/−2) may not lie in the gap at all, given the error of the correction for the cell's size.", "The study in r²SCAN has these doubts, which the hybrid hasn't tested. A separate search, for the crystal's doping limits, found this defect lower, with a formation energy at the valence-band top of 0.33 eV at a charge of +2, 1.26 eV at +1, 4.34 eV at −1 and 6.32 eV at −2, though perhaps on another site. So a stable charge or a level may be missing or wrong here."]}, "run_times": {"this_property": ["Our DFT code, r²SCAN DFPT permittivity and Born charges with their ground state (12 atoms, 36 k-points, 180-point k-mesh for the density and further k-points of its own for the field's response): 9 s on one H100 GPU.", "Our DFT code, RPA@r²SCAN dielectric matrix at one q-point with its ground state (12 atoms, 1 k-point, 1,711 empty bands, 150 eV screening cutoff): 38 s on 16 vCPUs (Intel Xeon).", "Our DFT code, DD-RSH-CAM single point (12 atoms, 3×3×3 k-mesh): 93 s on 16 vCPUs (AMD EPYC).", "Our DFT code, r²SCAN single point, 2 runs (12 atoms): 16 s (3×3×3 k-mesh) and 43 s (96 k-points) on 4 vCPUs (Intel Xeon 6975P-C).", "Our DFT code, r²SCAN single point with band energies, 3 runs (12 atoms): from 18 s (3×3×3 k-mesh, bands at 5 k-points) to 40 s (3×3×3 k-mesh, bands at 80 k-points) on 4 vCPUs, summing to 88 s.", "Our DFT code, HSE06 single point (12 atoms, 3×3×3 k-mesh): 2.4 min on 16 vCPUs (AMD EPYC).", "Our DFT code, r²SCAN DFPT Γ-point phonons, permittivity and Born charges with their ground state (12 atoms, 36 k-points, 180-point k-mesh for the density and further k-points of its own for the field's response): 11 s on one H100 GPU.", "pydefect, finite-size charge corrections, 36 runs: 1 to 4 s each on 4 vCPUs, summing to 85 s.", "Its runs, timed or not, include those on the perfect crystal, and the semilocal search for the defect's structures."]}}